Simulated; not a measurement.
{"formula": "Sr3BiN", "space_group": "Pm-3m", "property": "surface energy and band edges", "of": {"face": "(1 0 0)", "terminations": ["SrBi, with Sr2N at 2.60 Å beneath it as cut", "Sr2N, with SrBi at 2.60 Å beneath it as cut"]}, "method": {"name": "r²SCAN+rVV10 on a slab", "program": "dft"}, "notes": ["The cut breaks 14.8 Sr–Bi (3.68 Å) and 3.7 Sr–N (2.60 Å) bonds per nm², for the two new faces together.", "The slab's two sides differ, so its energy and stress are their means, and any pair of numbers is in the order of the terminations.", "The slab is bare and stoichiometric. A learned potential (PET-OMat) chose its cut.", "The values leave out spin–orbit coupling.", "The remaining notes are on the crystal's structure and ground state.", "The ground state's two gaps alone don't show whether spin–orbit coupling has inverted the bands.", "Without spin–orbit coupling, the gap in r²SCAN+rVV10 of a compound of Pb, Bi or Po can be far wider than the real one, as it is in PbTe and Bi₂Te₃.", "With spin–orbit coupling a gap in r²SCAN+rVV10 is usually too narrow, unless the bands are inverted, so it needn't be nearer the real one than the gap without."], "caution": "Some of these results are doubtful; see the notes after them.", "values": {"mean_surface_energy_J_per_m2": null, "ionisation_energy_eV": null, "electron_affinity_eV": null}, "structure": {"cell": {"a": 5.199}, "sites": [["Sr", "3c", 0, 0.5, 0.5], ["Bi", "1a", 0, 0, 0], ["N", "1b", 0.5, 0.5, 0.5]], "relaxed_in": "r²SCAN+rVV10", "starting_structure": "a calculated one from the Materials Project", "slab": {"atoms": 20, "thickness_A": 20.8, "surface_cell": {"a": 5.2, "b": 5.2, "gamma": 90.0}}}, "ground_state": {"method": "r²SCAN+rVV10", "program": "dft", "energy_above_hull_meV_per_atom": 0, "magnetic_order": "none"}, "notes_on_the_results": {"notes": ["As cut, the slab seems to have an electric field inside, from a polar cut or from charge that passes between its sides, and it wasn't relaxed. Another termination of this face needn't have one. Such a field tilts a slab's levels, and makes its energy depend on its thickness. So its figures are unreliable, and none is given as a value.", "The remaining notes are on the crystal's structure and ground state.", "Learned potentials relaxed some other structures of this formula and put them higher, and DFT didn't calculate them, so one may still be lower."], "on_the_method": {"known_error": "None applies, since it gives no value."}}, "run_times": {"this_property": ["The learned potential PET-OMat, first guess at the structure, which DFT may not use (5 atoms): 11 s on 4 vCPUs (AMD EPYC).", "The learned potential PET-OMat, screening and relaxations of candidate slabs, 3 runs (at most 128 atoms): from 25 s (1 face) to 97 s (7 faces) on 16 vCPUs (AMD EPYC), summing to 2.7 min.", "r²SCAN+rVV10 single point, 10 runs: from 9 s (5 atoms, 252 k-points) to 65 s (30 atoms, 8 k-points, cell with vacuum) on 4 vCPUs (AMD EPYC), summing to 3.6 min.", "r²SCAN+rVV10 single point, 13 runs (cell with vacuum): from 20 s (20 atoms, 121 k-points) to 2.4 min (45 atoms, 55 k-points) on 16 vCPUs (AMD EPYC), summing to 13 min.", "r²SCAN+rVV10 relaxation in a fixed cell, 9 runs (cell with vacuum): from 20 s (20 atoms, 15 k-points, 5 steps) to 2.9 min (90 atoms, 6 k-points, 6 steps) on 16 vCPUs (AMD EPYC), summing to 11 min.", "r²SCAN+rVV10 single point with band energies, 3 runs (cell with vacuum): from 70 s (30 atoms, 24 k-points, bands at 22 k-points) to 5.1 min (90 atoms, 9 k-points, bands at 12 k-points) on 16 vCPUs (AMD EPYC), summing to 7.6 min.", "r²SCAN+rVV10 single point with band energies, 2 runs (5 atoms, bands at 1 k-point): 5 s (108 k-points) and 6 s (128 k-points) on 4 vCPUs (AMD EPYC).", "HSE06 single point (5 atoms, 108 k-points): 8 s on 16 vCPUs (AMD EPYC).", "HSE06 single point, 3 runs (cell with vacuum): from 6.8 min (20 atoms, 12 k-points) to 22 min (30 atoms, 8 k-points) on 16 vCPUs (AMD EPYC), summing to 43 min.", "HSE06 single point (60 atoms, 4 k-points, cell with vacuum): 2.3 h on 32 vCPUs (AMD EPYC).", "Together these used 95 vCPU-hours.", "These runs were for 5 cuts of its faces together."]}}